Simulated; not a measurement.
{"formula": "C4H7BF2N2O2", "space_group": "P2_1/c", "property": "orbital make-up of the electronic states", "method": {"name": "r²SCAN+rVV10, with Löwdin's projections of the states", "program": "our DFT code", "known_error": "In our tests on 61 crystals, our DFT code and VASP agreed within 0.05 eV on a centre and 1 point on a share nine times in ten, but another choice of orbitals often changes a share by 10 to 60% of itself, and typically moves a centre by 0.1 eV, or by 0.3 for an early metal's d and 0.7 for a metal's p."}, "notes": ["Our DFT code projects the states on free atoms' orbitals, made orthogonal by Löwdin's method, and our own script averages over energy, so counts and shares are approximate.", "A shell's centre is the mean energy of the middle 80% of its filled states, over all its element's atoms, and its marks are the means around their 10% and 90% points. Its count includes its share of the bonds, so a formally empty shell has one too.", "What a shell has below the lowest energy that is counted, as in the 2s bands of N, O and F, is left out, so its count can be short.", "Energies are from the valence-band top, and states are counted down to −12 eV. A shell may have gaps between its marks, so its centre is a mean and needn't be a level. Weight in a distant band can pull a mark far out, and the centre too.", "The shares of the highest filled and the lowest empty state are means over any states that are degenerate with them. Those within 0.3 eV can differ, since a flatter band nearby can outweigh that state.", "The rest of the states lies in shells that aren't named, such as most elements' outer s, or in no orbital, as between the atoms.", "The remaining notes are on the crystal's structure and ground state.", "In a crystal of molecules, the gap in r²SCAN+rVV10 was typically 35 to 45% narrower than by G₀W₀ in our tests."], "values": {"filled_shells": {"C 2p": {"electrons_per_atom": 2.7, "centre_eV": -5.02, "lower_mark_eV": -8.7, "upper_mark_eV": -1.9}, "H 1s": {"electrons_per_atom": 0.7, "centre_eV": -4.89, "lower_mark_eV": -8.8, "upper_mark_eV": -2.4}, "B 2p": {"electrons_per_atom": 0.9, "centre_eV": -6.8, "lower_mark_eV": -9.6, "upper_mark_eV": -3.1}, "O 2p": {"electrons_per_atom": 4.5, "centre_eV": -4.33, "lower_mark_eV": -9.3, "upper_mark_eV": -0.6}, "N 2p": {"electrons_per_atom": 3.0, "centre_eV": -4.13, "lower_mark_eV": -8.1, "upper_mark_eV": -0.3}, "F 2p": {"electrons_per_atom": 5.5, "centre_eV": -4.12, "lower_mark_eV": -6.7, "upper_mark_eV": -2.7}}, "shares_within_0.3_eV_of_the_valence_band_top_percent": {"O 2p": 36, "N 2p": 35, "C 2p": 15, "H 1s": 5, "F 2p": 2, "B 2p": 1, "the rest": 7}, "shares_within_0.3_eV_of_the_conduction_band_bottom_percent": {"N 2p": 46, "C 2p": 33, "O 2p": 14, "H 1s": 3, "the rest": 3}, "shares_of_the_highest_filled_state_percent": {"N 2p": 36, "O 2p": 35, "C 2p": 15, "H 1s": 5, "F 2p": 2, "the rest": 6}, "shares_of_the_lowest_empty_state_percent": {"N 2p": 45, "C 2p": 34, "O 2p": 15, "H 1s": 3, "the rest": 3}}, "structure": {"cell": {"a": 6.623, "b": 13.038, "c": 8.83, "beta": 122.33}, "sites": [["C", "4e", 0.0422, 0.1229, 0.41], ["C", "4e", 0.0852, 0.5856, 0.4008], ["C", "4e", 0.276, 0.0763, 0.4842], ["C", "4e", 0.3419, 0.6818, 0.3282], ["H", "4e", 0.0756, 0.0395, 0.157], ["H", "4e", 0.0794, 0.6461, 0.4834], ["H", "4e", 0.2402, 0.5368, 0.4831], ["H", "4e", 0.3441, 0.057, 0.4005], ["H", "4e", 0.3271, 0.7355, 0.2291], ["H", "4e", 0.3913, 0.7219, 0.4515], ["H", "4e", 0.4786, 0.6247, 0.3568], ["B", "4e", 0.1687, 0.158, 0.7153], ["O", "4e", 0.0188, 0.6542, 0.9805], ["O", "4e", 0.3377, 0.0723, 0.7631], ["N", "4e", 0.1136, 0.6311, 0.2628], ["N", "4e", 0.4115, 0.0498, 0.6502], ["F", "4e", 0.059, 0.1477, 0.8095], ["F", "4e", 0.2887, 0.2509, 0.7509]], "relaxed_in": "r²SCAN+rVV10", "starting_structure": "a measured one from the Crystallography Open Database"}, "ground_state": {"method": "r²SCAN+rVV10", "program": "our DFT code", "energy_above_hull_meV_per_atom": 299, "magnetic_order": "none"}, "notes_on_the_results": {"notes": ["The remaining notes are on the crystal's structure and ground state.", "Its volume ends 6% smaller than in the measured structure from which it began. The calculation leaves out thermal and zero-point expansion."]}, "run_times": {"this_property": ["Our DFT code, r²SCAN+rVV10 single point with density of states (72 atoms, 48 k-points, 360-point k-mesh for the density of states): 3.6 min on 16 vCPUs (Intel Xeon)."]}}